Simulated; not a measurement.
{"formula": "DyTiGe", "space_group": "P4/nmm", "property": "magnetic ground state among collinear orders", "method": {"name": "r²SCAN", "program": "our DFT code", "known_error": "On metals with no moment on V to Ni or in an f shell in our tests, it told rightly whether a magnet has a net moment or is an antiferromagnet in 4 of 7, gave moments to 7 of 18 that have no magnetic order, and made weak magnets' moments several times too large. Its competing phases and elements may have used one too. Put on one zero, their energies agreed within 0.13 meV per atom in nine of ten, but about one magnetic run in fifty ended in another state."}, "notes": ["The moments are spins alone, and a site's is that within a sphere whose radius is about 0.4 of its atom's shortest bond.", "Dy is calculated as trivalent, with its 4f electrons held in the core, so their moment and levels are left out. Its PAW file is pslibrary's, regenerated with an added f projector that was set by agreement with VASP.", "r²SCAN can give a metal moments that are too large, or that the real one lacks, and can choose the wrong order."], "caution": "Some of these results are doubtful; see the notes after them.", "values": {"magnetic_order_without_4f_moments": "ferromagnetic", "kind_of_order_is_decided_in_this_method": true, "net_moment_without_4f_moments_μB_per_formula_unit": 0.48, "magnetisation_without_4f_moments_T": 0.09, "site_moments_without_4f_moments_μB": {"Dy": -0.16, "Ti": 0.74}, "spin_polarisation_at_fermi_level_percent_without_4f_moments": -31, "list_of_orders": [{"order": "parallel spins", "energy_meV_per_magnetic_atom": 0}, {"order": "spins opposed in 1/4 of the Ti–Ti pairs at 2.85 Å, half at 4.03 Å and none at 7.72 Å", "energy_meV_per_magnetic_atom": 10.8}, {"order": "spins opposed in none of the Ti–Ti pairs at 2.85 Å, none at 4.03 Å and half at 7.72 Å", "energy_meV_per_magnetic_atom": 18.5}, {"order": "spins opposed in none of the Ti–Ti pairs at 2.85 Å, none at 4.03 Å and all at 7.72 Å", "energy_meV_per_magnetic_atom": 39}]}, "structure": {"origin_choice": 2, "cell": {"a": 4.033, "c": 7.716}, "sites": [["Dy", "2c", 0.25, 0.25, 0.348], ["Ti", "2a", 0.75, 0.25, 0], ["Ge", "2c", 0.25, 0.25, 0.7577]], "relaxed_in": "r²SCAN", "starting_structure": "a measured one from the Crystallography Open Database"}, "measured": ["The measured ordered moment of its Dy atoms is 9.4 ± 0.2 μB, at 2 K, by neutron diffraction, on a powder (Klosek, thesis, 2002). The calculation holds the 4f electrons of Dy in the core, and so leaves out their moments. The order that was measured isn't listed here, so this moment says nothing for or against the calculated order.", "An ordered moment that is measured by neutrons includes the orbital part, and in an antiferromagnet is lowered by zero-point fluctuations of the spins, while a calculated one is the spin within a sphere."], "ground_state": {"method": "r²SCAN", "program": "our DFT code", "energy_above_hull_meV_per_atom": 0}, "notes_on_the_results": {"notes": ["By their coarse meshes of k-points, the list's energies can be several meV off.", "The polarisation is averaged over about 0.1 eV, and is negative since it favours the minority spin.", "Learned potentials relaxed some other structures of this formula and put them higher, and DFT didn't calculate them, so one may still be lower.", "This is the lowest state found from 11 collinear starts. The list's distances and energies, per Ti, are from rougher runs with fewer k-points, on the structure relaxed from parallel spins. With the two compared states relaxed and with the full k-points, the best other state lies 5.6 meV per Ti higher. The best other state turns over less often than the simplest orders do, as with two layers up and two down. Against parallel spins, one of the simplest lies at +38 meV per Ti with the full k-points, and any that had only a rougher run may lie lower. The list leaves out further states, from +72 up.", "By our own fit to the orders' energies, the couplings compete. So a non-collinear order, which this search leaves out, is likely to be lower."]}}